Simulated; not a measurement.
{"material": "amorphous Ga₀.₈Nd₀.₂O₁.₅ on monolayer WSe₂", "family": "amorphous insulators on monolayer channels", "design": {"channel": "WSe2", "host": "Ga", "guest": "Nd", "share": 0.2, "nitrogen": 0}, "what": "one periodic stack of amorphous Ga₀.₈Nd₀.₂O₁.₅ and monolayer WSe₂, with two interfaces", "formula": "Ga43Nd11W12H8O85Se24", "method": "A stack is periodic, with one perfect trigonal prismatic sheet of 12 formula units between the two faces of a film of the insulator. The film was melted and quenched alone by the learned potential PET-MAD, with every mass set to 25 u, and four hydrogens on each face, which extra anions balance (two H₂O in an oxide). Restraints kept it within 21 Å, the anions apart, and each hydrogen on an anion near its face. That potential, with D3's dispersion, laid the sheet on the film and set the stack's height. Then r²SCAN+rVV10 relaxed its atoms for up to about eight steps at Γ, and r²SCAN at one other k-point lined up the sheet and the film's middle by the potentials at their atoms. The insulator's edges are medians over 6 cells of the glass alone, which PET-MAD quenched and r²SCAN relaxed. They are from PBE0 with 1/ε∞ of exact exchange, in one snapshot of PET-MAD's zero-point and 300 K vibrations. The sheet is cut from the 2H crystal, as r²SCAN+rVV10 relaxes that. Its edges are the free sheet's in HSE06, each moved as spin–orbit coupling moves r²SCAN's. The code is our DFT code, but for the crystal, the spin–orbit shifts and the glass's ε∞, which are VASP's.", "check_against_measurements": {"summary": "This method failed its check, against 20 barriers for holes by photoemission on MoS₂ and WS₂ of one or more layers. A change of insulator was 1.31 eV off (root mean square), where 0.5 was allowed and predicting no change gives 1.28. The values were 1.0 eV off, and the worst, one each of TiO₂ and ZnO, 2.5 eV. Three changes of channel on silica were 0.95 eV off, against 0.57. Six conduction edges by internal photoemission were from 0.4 eV too low to 1.4 eV too high. These figures are from before hydrogen was tethered to the anions in the melt. The channel's gap, which the barrier for electrons subtracts, is unchecked, as are the density, the permittivity and the bonds.", "properties": {}}, "known_limit": "Where our DFT code holds a lanthanide's 4f shell in the core, it uses pslibrary's PAW files with an added f projector. That projector was set by agreement with VASP, so a repeat in VASP isn't wholly independent.", "caveats": ["The barriers rest on the dipoles of the film's faces, which the potential and the assumed amount of hydrogen set, and the standard errors leave that out. The potential feels no long-range field, and nothing keeps a film unpolarised. So a stack's barriers are for the film's middle, between faces whose own can differ by 2 eV. An insulator that is grown on a sheet may meet it quite differently, and its screening of the sheet's gap isn't included.", "A stack has a gap if r²SCAN gives it over 0.3 eV at its one k-point. The others are averaged in, and the mean is unsound if they are the majority.", "The learned potential treated Nd as La. DFT has Nd with its 4f shell in the core, so the edges leave out any 4f levels.", "By our own rule, a cell is partly crystallised if its cations' strongest Bragg peak is over half a perfect crystal's. Glassy ones have 0.15 to 0.4 of it, and some lie between.", "The hybrid's gaps of these glasses can miss those of real films by about 2 eV either way. Silica's is 9.9 eV against a measured 8.9 (Afanas'ev and Stesmans, 2000).", "The quick quench leaves defects in some films, such as molecules of water, or silicon with under four anions."], "this_stack": {"electron_barrier_ev": 0.206, "hole_barrier_ev": 3.052, "r2scan_gap_at_one_k_point_ev": 1.953}, "mean_of_all_stacks": {"electron_barrier_ev": 0.267, "hole_barrier_ev": 2.991, "percent_with_a_gap": 100.0}, "partly_crystallised": false, "strongest_bragg_peak_of_the_cations": 0.262, "closest_pair_across_without_hydrogen": {"atoms": "Se–O", "angstrom": 2.82}, "hydrogens_on_no_anion": 0, "oxygens_with_two_or_more_hydrogens": 0, "quench_ps": 15.0, "structure_from_learned_potential": {"lattice_angstrom": [[11.424, 0.0, 0.0], [-5.712, 9.894, 0.0], [0.0, 0.0, 27.273]], "sites_fractional": [["W", 0.1754, 0.6634, 0.0566], ["Se", 0.8416, 0.3284, 0.9957], ["Se", 0.8428, 0.3307, 0.1172], ["W", 0.3413, 0.9966, 0.0573], ["Se", 0.0094, 0.6635, 0.9954], ["Se", 0.0075, 0.6627, 0.1168], ["W", 0.1743, 0.1612, 0.0575], ["Se", 0.8417, 0.8297, 0.9953], ["Se", 0.8414, 0.8283, 0.1181], ["W", 0.3433, 0.4955, 0.0569], ["Se", 0.0089, 0.1617, 0.996], ["Se", 0.0084, 0.1629, 0.1183], ["W", 0.5092, 0.8291, 0.0569], ["Se", 0.177, 0.4967, 0.9964], ["Se", 0.1758, 0.4959, 0.117], ["W", 0.5084, 0.3297, 0.0576], ["Se", 0.175, 0.9958, 0.996], ["Se", 0.1737, 0.9946, 0.1183], ["W", 0.6751, 0.6628, 0.0564], ["Se", 0.3414, 0.3268, 0.9969], ["Se", 0.3413, 0.3292, 0.1185], ["W", 0.8428, 0.9953, 0.0573], ["Se", 0.5081, 0.6627, 0.9956], ["Se", 0.509, 0.6624, 0.1178], ["W", 0.6753, 0.1626, 0.0571], ["Se", 0.3429, 0.831, 0.9962], ["Se", 0.3418, 0.829, 0.1176], ["W", 0.8415, 0.4966, 0.056], ["Se", 0.5082, 0.1637, 0.9972], ["Se", 0.5089, 0.1629, 0.1184], ["W", 0.0075, 0.8295, 0.0565], ["Se", 0.6734, 0.4953, 0.995], ["Se", 0.6766, 0.4974, 0.1178], ["W", 0.0089, 0.3285, 0.0567], ["Se", 0.6769, 0.9958, 0.9967], ["Se", 0.6756, 0.9958, 0.1181], ["Ga", 0.5989, 0.044, 0.4666], ["Ga", 0.2627, 0.3391, 0.7928], ["O", 0.6515, 0.2824, 0.3426], ["O", 0.4904, 0.1196, 0.469], ["Ga", 0.7365, 0.1795, 0.3458], ["Ga", 0.9267, 0.7772, 0.8221], ["Ga", 0.9365, 0.4784, 0.7198], ["O", 0.7587, 0.7545, 0.6722], ["Ga", 0.3078, 0.2179, 0.6613], ["O", 0.1813, 0.4445, 0.8101], ["Ga", 0.5494, 0.9628, 0.607], ["Ga", 0.8065, 0.8682, 0.7234], ["O", 0.7354, 0.0469, 0.3101], ["O", 0.4849, 0.3029, 0.6403], ["O", 0.1759, 0.2284, 0.3623], ["O", 0.2429, 0.532, 0.6088], ["O", 0.6328, 0.0976, 0.4013], ["O", 0.0769, 0.3074, 0.4446], ["Ga", 0.1297, 0.3536, 0.6998], ["O", 0.7153, 0.1206, 0.8153], ["O", 0.6161, 0.3013, 0.8486], ["O", 0.5451, 0.8287, 0.8524], ["Ga", 0.3805, 0.1271, 0.7711], ["Ga", 0.8802, 0.4875, 0.6056], ["O", 0.8684, 0.359, 0.772], ["Nd", 0.3072, 0.0513, 0.5231], ["O", 0.4491, 0.6542, 0.6811], ["O", 0.5984, 0.6928, 0.4263], ["Ga", 0.3544, 0.3193, 0.3788], ["O", 0.3767, 0.6419, 0.3802], ["O", 0.1509, 0.211, 0.8465], ["O", 0.2887, 0.6728, 0.8855], ["O", 0.0516, 0.5608, 0.3099], ["Ga", 0.0048, 0.6272, 0.3621], ["O", 0.5204, 0.803, 0.5819], ["Nd", 0.617, 0.2198, 0.6629], ["O", 0.444, 0.3062, 0.5252], ["Ga", 0.0146, 0.3884, 0.2938], ["O", 0.1996, 0.9931, 0.7965], ["O", 0.6635, 0.577, 0.5057], ["Ga", 0.8694, 0.0936, 0.6442], ["Ga", 0.7449, 0.727, 0.4652], ["Ga", 0.0986, 0.7465, 0.5709], ["Ga", 0.2171, 0.4927, 0.8743], ["O", 0.4331, 0.0187, 0.812], ["O", 0.9123, 0.789, 0.4393], ["O", 0.1411, 0.3636, 0.2661], ["O", 0.8997, 0.6143, 0.7234], ["O", 0.0359, 0.3761, 0.8909], ["O", 0.7004, 0.3601, 0.5765], ["O", 0.0667, 0.8853, 0.5593], ["Ga", 0.5252, 0.632, 0.3635], ["O", 0.935, 0.9236, 0.3221], ["O", 0.025, 0.2603, 0.6453], ["O", 0.1545, 0.1179, 0.4771], ["O", 0.3312, 0.1241, 0.8922], ["Ga", 0.6689, 0.4472, 0.3593], ["O", 0.7366, 0.1117, 0.6119], ["Nd", 0.7087, 0.7376, 0.5838], ["O", 0.5733, 0.0675, 0.9097], ["O", 0.0787, 0.8041, 0.3437], ["O", 0.9082, 0.9985, 0.5982], ["O", 0.3699, 0.1668, 0.3817], ["O", 0.8117, 0.9846, 0.8615], ["O", 0.0199, 0.5931, 0.4248], ["Ga", 0.5323, 0.1933, 0.4054], ["Ga", 0.4697, 0.6528, 0.7475], ["O", 0.5106, 0.4657, 0.3484], ["Ga", 0.6909, 0.8136, 0.8338], ["Ga", 0.2198, 0.3001, 0.4811], ["O", 0.9434, 0.877, 0.7632], ["Ga", 0.8872, 0.6969, 0.6697], ["O", 0.293, 0.3693, 0.6757], ["O", 0.1455, 0.6209, 0.2108], ["O", 0.3891, 0.2786, 0.7987], ["O", 0.0095, 0.6369, 0.5189], ["O", 0.8192, 0.6136, 0.6096], ["Ga", 0.3886, 0.7638, 0.5347], ["O", 0.9312, 0.2938, 0.3503], ["O", 0.1092, 0.5008, 0.7093], ["Ga", 0.3871, 0.5204, 0.6352], ["O", 0.2223, 0.1302, 0.6058], ["Ga", 0.025, 0.2254, 0.385], ["Ga", 0.4796, 0.1212, 0.8714], ["Ga", 0.0584, 0.9802, 0.6118], ["Ga", 0.537, 0.4244, 0.4746], ["O", 0.3747, 0.3975, 0.4431], ["O", 0.6198, 0.3833, 0.4244], ["O", 0.2869, 0.8265, 0.5646], ["O", 0.5688, 0.2015, 0.7463], ["Ga", 0.0899, 0.3758, 0.5919], ["Ga", 0.6982, 0.2702, 0.7967], ["Ga", 0.8056, 0.9584, 0.3424], ["O", 0.3402, 0.4345, 0.8926], ["O", 0.4959, 0.8608, 0.4778], ["Nd", 0.9302, 0.068, 0.5005], ["O", 0.7417, 0.6872, 0.8413], ["O", 0.015, 0.6893, 0.8282], ["Nd", 0.064, 0.4774, 0.4871], ["O", 0.8957, 0.4006, 0.2458], ["Ga", 0.1814, 0.0707, 0.8539], ["Nd", 0.9646, 0.2272, 0.8162], ["O", 0.0555, 0.6385, 0.6247], ["Ga", 0.0039, 0.5992, 0.247], ["O", 0.7594, 0.1467, 0.5015], ["O", 0.8258, 0.5997, 0.3458], ["O", 0.6535, 0.8013, 0.7649], ["O", 0.3838, 0.7515, 0.7573], ["O", 0.8969, 0.0473, 0.4015], ["O", 0.6483, 0.7774, 0.3248], ["O", 0.8079, 0.0266, 0.7056], ["Ga", 0.5457, 0.3863, 0.58], ["O", 0.1908, 0.8947, 0.4571], ["O", 0.0077, 0.9218, 0.8709], ["O", 0.1958, 0.8181, 0.7295], ["O", 0.0326, 0.8839, 0.669], ["O", 0.4429, 0.5167, 0.7871], ["O", 0.8386, 0.3858, 0.6641], ["Ga", 0.9249, 0.7672, 0.3056], ["Ga", 0.4354, 0.6996, 0.4419], ["O", 0.5123, 0.5265, 0.5931], ["O", 0.125, 0.3105, 0.5353], ["Ga", 0.031, 0.7388, 0.4636], ["O", 0.1136, 0.2417, 0.7494], ["Nd", 0.2665, 0.7208, 0.6725], ["Ga", 0.1211, 0.9283, 0.7313], ["O", 0.5299, 0.0867, 0.5695], ["O", 0.3102, 0.6149, 0.4932], ["O", 0.9391, 0.3831, 0.5664], ["O", 0.4949, 0.9625, 0.6701], ["Nd", 0.5411, 0.4562, 0.8498], ["Nd", 0.2297, 0.7768, 0.8124], ["O", 0.2855, 0.0988, 0.7107], ["Nd", 0.1221, 0.9917, 0.393], ["Ga", 0.6596, 0.0071, 0.8725], ["O", 0.7661, 0.8575, 0.5093], ["Ga", 0.72, 0.2136, 0.5564], ["Nd", 0.5678, 0.9653, 0.7532], ["O", 0.9258, 0.7003, 0.2461], ["H", 0.6002, 0.8095, 0.3047], ["H", 0.2083, 0.7139, 0.2031], ["H", 0.8828, 0.3557, 0.2145], ["H", 0.1855, 0.4352, 0.2422], ["H", 0.2776, 0.3364, 0.8913], ["H", 0.9996, 0.3842, 0.9217], ["H", 0.9441, 0.955, 0.8767], ["H", 0.3878, 0.7217, 0.8806]]}, "structure_after_r2scan": {"lattice_angstrom": [[11.424, 0.0, 0.0], [-5.712, 9.894, 0.0], [0.0, 0.0, 27.273]], "sites_fractional": [["W", 0.1875, 0.6699, 0.0525], ["Se", 0.8532, 0.3353, 0.9916], ["Se", 0.855, 0.3369, 0.1138], ["W", 0.3537, 0.0034, 0.0532], ["Se", 0.0209, 0.6699, 0.9909], ["Se", 0.0203, 0.6697, 0.1134], ["W", 0.1867, 0.1685, 0.0534], ["Se", 0.8539, 0.8364, 0.9912], ["Se", 0.8541, 0.8358, 0.1143], ["W", 0.3549, 0.5028, 0.0527], ["Se", 0.0211, 0.1688, 0.9914], ["Se", 0.0206, 0.1699, 0.1143], ["W", 0.5206, 0.836, 0.0527], ["Se", 0.1889, 0.5035, 0.9917], ["Se", 0.1881, 0.5027, 0.1135], ["W", 0.5207, 0.3365, 0.0539], ["Se", 0.1869, 0.0024, 0.9918], ["Se", 0.1861, 0.0016, 0.1144], ["W", 0.6876, 0.6703, 0.0527], ["Se", 0.354, 0.3341, 0.9926], ["Se", 0.3533, 0.3362, 0.1147], ["W", 0.8548, 0.0026, 0.0531], ["Se", 0.5209, 0.6698, 0.9912], ["Se", 0.5208, 0.6696, 0.114], ["W", 0.6868, 0.1693, 0.053], ["Se", 0.3546, 0.838, 0.9914], ["Se", 0.3537, 0.8358, 0.114], ["W", 0.8543, 0.5033, 0.0524], ["Se", 0.5203, 0.1713, 0.9929], ["Se", 0.5207, 0.1693, 0.1148], ["W", 0.0199, 0.8359, 0.0526], ["Se", 0.686, 0.5023, 0.9916], ["Se", 0.6889, 0.5044, 0.1142], ["W", 0.0213, 0.3359, 0.0525], ["Se", 0.6888, 0.003, 0.9922], ["Se", 0.6873, 0.0024, 0.1141], ["Ga", 0.5844, 0.0245, 0.4682], ["Ga", 0.2615, 0.3306, 0.7901], ["O", 0.6414, 0.2736, 0.3474], ["O", 0.49, 0.1148, 0.4755], ["Ga", 0.7258, 0.1706, 0.35], ["Ga", 0.9275, 0.7773, 0.8203], ["Ga", 0.9341, 0.4797, 0.7193], ["O", 0.7604, 0.7562, 0.6694], ["Ga", 0.3092, 0.2226, 0.6608], ["O", 0.1848, 0.4403, 0.8032], ["Ga", 0.5367, 0.9528, 0.6092], ["Ga", 0.8043, 0.8693, 0.7208], ["O", 0.7309, 0.0397, 0.3153], ["O", 0.4881, 0.3079, 0.6423], ["O", 0.1674, 0.2203, 0.368], ["O", 0.2497, 0.5452, 0.6064], ["O", 0.6167, 0.0828, 0.4039], ["O", 0.0654, 0.3028, 0.4488], ["Ga", 0.1243, 0.3515, 0.701], ["O", 0.7207, 0.1219, 0.8121], ["O", 0.6174, 0.304, 0.8444], ["O", 0.5506, 0.8342, 0.8503], ["Ga", 0.3827, 0.1263, 0.7688], ["Ga", 0.8745, 0.4834, 0.6065], ["O", 0.8763, 0.3614, 0.7719], ["Nd", 0.3, 0.054, 0.5261], ["O", 0.4427, 0.6594, 0.6816], ["O", 0.5946, 0.688, 0.4298], ["Ga", 0.3467, 0.3127, 0.3836], ["O", 0.3682, 0.6278, 0.3848], ["O", 0.1518, 0.2107, 0.844], ["O", 0.2909, 0.6763, 0.8753], ["O", 0.0475, 0.5569, 0.3139], ["Ga", 0.0031, 0.6239, 0.3667], ["O", 0.5239, 0.7994, 0.5837], ["Nd", 0.6112, 0.2133, 0.6615], ["O", 0.4417, 0.3037, 0.5286], ["Ga", 0.0033, 0.3825, 0.2979], ["O", 0.201, 0.9945, 0.7952], ["O", 0.6617, 0.5757, 0.5084], ["Ga", 0.8625, 0.0969, 0.6422], ["Ga", 0.7456, 0.7264, 0.4676], ["Ga", 0.0996, 0.7475, 0.5758], ["Ga", 0.2248, 0.4959, 0.8664], ["O", 0.4352, 0.0194, 0.81], ["O", 0.9127, 0.7856, 0.4417], ["O", 0.1245, 0.3484, 0.2709], ["O", 0.8885, 0.61, 0.7231], ["O", 0.0457, 0.3772, 0.8864], ["O", 0.6947, 0.3517, 0.5762], ["O", 0.0742, 0.8891, 0.5613], ["Ga", 0.5198, 0.6246, 0.3674], ["O", 0.9317, 0.919, 0.3297], ["O", 0.02, 0.2622, 0.6455], ["O", 0.1448, 0.115, 0.4812], ["O", 0.3317, 0.1196, 0.8905], ["Ga", 0.6637, 0.4405, 0.3637], ["O", 0.7239, 0.109, 0.6109], ["Nd", 0.7064, 0.7363, 0.5846], ["O", 0.5821, 0.0764, 0.9069], ["O", 0.0761, 0.8021, 0.3506], ["O", 0.9067, 0.0036, 0.5962], ["O", 0.3584, 0.1585, 0.3896], ["O", 0.8185, 0.9904, 0.8581], ["O", 0.0213, 0.5917, 0.4293], ["Ga", 0.523, 0.1854, 0.4111], ["Ga", 0.4653, 0.6562, 0.7479], ["O", 0.5041, 0.4575, 0.3529], ["Ga", 0.6957, 0.819, 0.8311], ["Ga", 0.2115, 0.298, 0.4845], ["O", 0.9409, 0.8802, 0.762], ["Ga", 0.8904, 0.696, 0.6676], ["O", 0.2874, 0.3712, 0.6739], ["O", 0.1291, 0.601, 0.2126], ["O", 0.3927, 0.279, 0.7946], ["O", 0.0183, 0.6424, 0.5223], ["O", 0.8081, 0.6055, 0.6081], ["Ga", 0.3761, 0.7409, 0.5422], ["O", 0.9206, 0.2875, 0.3547], ["O", 0.1069, 0.5016, 0.7061], ["Ga", 0.3877, 0.5269, 0.6361], ["O", 0.2232, 0.1344, 0.605], ["Ga", 0.017, 0.2216, 0.3892], ["Ga", 0.4843, 0.1265, 0.8692], ["Ga", 0.0573, 0.9861, 0.6116], ["Ga", 0.5317, 0.4227, 0.4783], ["O", 0.3678, 0.3942, 0.4473], ["O", 0.6123, 0.3767, 0.4287], ["O", 0.2871, 0.8156, 0.5741], ["O", 0.5731, 0.1954, 0.7435], ["Ga", 0.0944, 0.3838, 0.5944], ["Ga", 0.7032, 0.2711, 0.7941], ["Ga", 0.8006, 0.9523, 0.3483], ["O", 0.3564, 0.4484, 0.8859], ["O", 0.4812, 0.8448, 0.4826], ["Nd", 0.9227, 0.0725, 0.5045], ["O", 0.7415, 0.6884, 0.8378], ["O", 0.0168, 0.6908, 0.8273], ["Nd", 0.0618, 0.4771, 0.4911], ["O", 0.8834, 0.3942, 0.2508], ["Ga", 0.1815, 0.0709, 0.8532], ["Nd", 0.9669, 0.2273, 0.8149], ["O", 0.0438, 0.6476, 0.6319], ["Ga", 0.9976, 0.5937, 0.2508], ["O", 0.7448, 0.1326, 0.5038], ["O", 0.8217, 0.5926, 0.3506], ["O", 0.6518, 0.8056, 0.7626], ["O", 0.3793, 0.7547, 0.7578], ["O", 0.8921, 0.0428, 0.4076], ["O", 0.6435, 0.7716, 0.3297], ["O", 0.7985, 0.025, 0.7029], ["Ga", 0.5487, 0.3921, 0.5823], ["O", 0.1916, 0.8996, 0.4605], ["O", 0.0083, 0.9218, 0.8695], ["O", 0.1885, 0.8174, 0.7289], ["O", 0.0294, 0.8885, 0.6683], ["O", 0.4458, 0.5164, 0.7827], ["O", 0.8302, 0.3811, 0.6647], ["Ga", 0.9247, 0.7649, 0.3115], ["Ga", 0.4265, 0.687, 0.4464], ["O", 0.5109, 0.5303, 0.5936], ["O", 0.1177, 0.307, 0.5387], ["Ga", 0.0349, 0.7406, 0.4671], ["O", 0.1054, 0.2313, 0.7476], ["Nd", 0.2633, 0.7213, 0.675], ["Ga", 0.1185, 0.9319, 0.7304], ["O", 0.5065, 0.0767, 0.5749], ["O", 0.3001, 0.5997, 0.4973], ["O", 0.9555, 0.4048, 0.5679], ["O", 0.4886, 0.9596, 0.6723], ["Nd", 0.5492, 0.464, 0.8423], ["Nd", 0.2331, 0.7912, 0.8104], ["O", 0.2855, 0.0999, 0.709], ["Nd", 0.1125, 0.9892, 0.399], ["Ga", 0.6656, 0.012, 0.8703], ["O", 0.769, 0.8569, 0.5113], ["Ga", 0.6848, 0.1943, 0.5542], ["Nd", 0.568, 0.9655, 0.7525], ["O", 0.9251, 0.6994, 0.2519], ["H", 0.5981, 0.8036, 0.308], ["H", 0.1896, 0.6881, 0.1986], ["H", 0.8736, 0.3504, 0.2195], ["H", 0.1672, 0.4133, 0.2448], ["H", 0.3009, 0.3537, 0.8952], ["H", 0.0032, 0.4125, 0.9077], ["H", 0.9455, 0.9565, 0.8751], ["H", 0.3911, 0.7277, 0.8725]]}, "definitions": "The barrier for holes is the channel's valence edge less the insulator's, and that for electrons is the insulator's conduction edge less the channel's. By our own rule, the glass's valence edge passes over one filled level for every 20 anions, which in oxides usually puts it 0.2 to 0.7 eV under the highest, and with nitrogen can put it further. Its conduction edge passes over up to as many empty levels that are spread over fewer than ten atoms.", "run_times": ["r²SCAN and HSE06 on the channel in our DFT code, 2 runs (3 to 12 atoms): 24 to 45 s each on 16 vCPUs (AMD EPYC, Intel Xeon).", "melt, quench and vibrations of the glass with PET-MAD, 6 runs (115 atoms): 2,088 to 3,039 s each on 4 vCPUs (AMD EPYC).", "r²SCAN relaxation of the glass in our DFT code, 6 runs (115 atoms): 258 to 354 s each on 16 vCPUs (AMD EPYC, Intel Xeon).", "levels of the glass in our DFT code, once with HSE06 and twice with dielectric-dependent PBE0, 6 runs (115 atoms): 352 to 759 s each on 16 vCPUs (AMD EPYC, Intel Xeon).", "melt and quench of the film with PET-MAD, 16 runs (147 atoms): 2,520 to 6,154 s each on 4 vCPUs (AMD EPYC).", "relaxation of the sheet on the film with PET-MAD and D3, 16 runs (183 atoms): 361 to 1,221 s each on 4 vCPUs (AMD EPYC, Intel Xeon).", "r²SCAN+rVV10 relaxation of the stack in our DFT code, 16 runs (183 atoms): 110 to 322 s each on 16 vCPUs (AMD EPYC, Intel Xeon)."]}